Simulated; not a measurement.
{"step": "HCHO* → CH2* + O*", "face": "Mo(321)", "about": "Part of a network of reactions for the thermal atomic layer deposition of Mo on itself. The slab was cut from the crystal at rev-vdW-DF2's lattice (a = 3.149 Å), and is 8.2 Å thick, with its lowest 45% of atoms held. It has narrow (110) terraces, between close-packed steps. In rev-vdW-DF2's tests of this slab with Cl, CO and an adatom, a finer k-mesh than the energies' moved an energy of adsorption by up to 0.02 eV (0.9%), a wider cell (where the site was the same) by 0.010 eV (0.5%), and more held layers by 0.007 eV (0.4%), where the percentages are of those energies' mean size.", "method": "Plane-wave PAW DFT in our DFT code. rev-vdW-DF2 made the structures and vibrations, from starts that learned potentials proposed, and r²SCAN+rVV10, optB88-vdW and RPBE are single points on those structures. optB88-vdW is close kin to rev-vdW-DF2, so their agreement shows little, and RPBE has no dispersion, so it binds large fragments too weakly. A star marks what is adsorbed. Each fragment is alone in its cell on a clean face, where a film that grows is crowded and rough. Energies are electronic, with no zero-point energy unless they say so. The slab is Mo66, with its lowest 30 atoms held, in a cell of 1.11 nm² by 25 Å, with a dipole correction. Its k-mesh is 2×2 shifted for structures and 3×3 for energies, which are extrapolated from a Gaussian smearing of 0.2 eV. Each energy had a search for lower electronic states. rev-vdW-DF2's also tested for a magnet, and the other methods have spin only where it found one. Wavenumbers are with the slab held still, so by the reduced mass the stretch of a bond to one of its atoms is too low, by up to about half where that atom is much the lighter. Reactants and products are each at their lowest found, and apart, from runs that aren't among those timed here. Free molecules and solids were relaxed in rev-vdW-DF2 too, in cells and meshes of their own, and each method has one cutoff for them and the slab. Atoms count as bonded within 1.22 times the sum of their covalent radii plus 0.1 Å, and hollows of different stacking aren't told apart.", "search": "The learned potential PET-MAD began 18 scans and 40 guesses with the bonds half made, and refined the lowest, which it also tried at 24 other places. Another learned potential climbed from 32 copies of the lowest tops. DFT tried 1 of the lowest paths, and a lower one may exist. Moves between sites and conformers are taken to be faster than the step. One calculator jumped between all these structures, which is the likely cause of any warning on its trajectory's energy.", "known_errors": ["Against 15 barriers of small molecules on Ru, Rh, Ir and NiAl, derived from measurements (three are those of functionals that match molecular beams, one of them RPBE), the mean absolute error was 0.41 eV (46% of the mean size) in rev-vdW-DF2, 0.50 (55%) in r²SCAN+rVV10, 0.35 (39%) in optB88-vdW and 0.16 (18%) in RPBE. On average rev-vdW-DF2 put the 7 from the gas 0.56 eV (77%) too low, the 5 splittings on the surface 0.29 eV (31%) too low and the 3 recombinations 0.28 eV (22%) too high. In rev-vdW-DF2, 29 differences between them of over 0.2 eV (0.87 on average) were 58% off, and 86% had the right sign. So rev-vdW-DF2 missed our pass mark (0.2 eV and 25%, with differences under 50% off and 85% right in sign). RPBE met it. Trends between faces are barely tested. No measured case had a halogen, a precursor or a large ligand, or was on Mo or a silicide.", "A random 162 steps were searched again on PET-MAD alone, about three times as hard and from another seed. In rev-vdW-DF2 its top was over 0.1 eV lower (about 14% of a typical barrier) in 24, and that much higher in 11. Only 10 of the lower ones were converged saddles that lead to the products, and those were at most 0.5 eV lower.", "As a test of the program alone, VASP made r²SCAN+rVV10 single points on the same structures for 1099 steps of smaller fragments without spin. Its barriers differed from our DFT code's by a mean 0.004 eV (0.6% of their mean size), and by at most 0.03."], "outcome": "The top is a saddle that was converged on DFT's forces, with a negative curvature along its mode. DFT relaxations from its two sides gave the structures before and after it. Those could stop at 0.05 eV/Å, so either may be a shelf and no true minimum.", "top_above_the_reactants_eV": {"rev-vdW-DF2": 0.22, "r²SCAN+rVV10": 0.25, "optB88-vdW": 0.24, "RPBE": 0.44, "range": "0.22 eV, 77% of their mean size (0.03 eV without RPBE)"}, "top_above_the_free_molecule_eV": {"rev-vdW-DF2": -2.3, "r²SCAN+rVV10": -2.59, "optB88-vdW": -2.22, "RPBE": -1.32, "range": "1.27 eV, 60% of their mean size (0.37 eV without RPBE)", "signs": "agree"}, "reaction_energy_eV": {"rev-vdW-DF2": -1.31, "r²SCAN+rVV10": -1.45, "optB88-vdW": -1.3, "RPBE": -1.28, "range": "0.17 eV, 13% of their mean size (0.15 eV without RPBE)", "signs": "agree"}, "rates": {"about": "By transition-state theory, at kT/h over the highest in free energy of the top and the two sides, with no tunnelling, diffusion or count of equivalent paths. Where two fragments meet, a constant is per site, and is to be multiplied by both coverages. The adsorbate's atoms vibrate harmonically on a rigid slab, with imaginary modes and those under 50 cm⁻¹ raised to that, which understates the entropy of what is loosely bound.", "°C": [200, 300, 400], "forward": {"rev-vdW-DF2_zero_point_change_to_the_top_eV": -0.06, "rev-vdW-DF2_prefactor_over_the_top_at_300_°C_per_s": "7.6e+12", "log10_rate_constant_per_s": {"rev-vdW-DF2": [11.1, 11.5, 11.7], "r²SCAN+rVV10": [10.8, 11.2, 11.5], "optB88-vdW": [10.9, 11.3, 11.6], "RPBE": [8.8, 9.6, 10.1], "range": [2.3, 1.9, 1.6], "range_without_RPBE": [0.3, 0.3, 0.2]}}, "backward": {"rev-vdW-DF2_zero_point_change_to_the_top_eV": 0.03, "rev-vdW-DF2_prefactor_over_the_top_at_300_°C_per_s": "4.1e+12", "log10_rate_constant_per_s": {"rev-vdW-DF2": [-4.1, -1.1, 0.9], "r²SCAN+rVV10": [-5.9, -2.7, -0.4], "optB88-vdW": [-4.2, -1.3, 0.8], "RPBE": [-6.1, -2.8, -0.5], "range": [2.0, 1.7, 1.4], "range_without_RPBE": [1.8, 1.6, 1.3]}}, "from_the_gas": {"about": "Of an ideal gas that is trapped at every collision, and then either leaves or takes this step, on 15 sites a nm².", "collisions_per_site_and_s_at_10_Pa": [15000.0, 13000.0, 12000.0], "log10_chance_per_collision": {"rev-vdW-DF2": [0.0, 0.0, 0.0], "r²SCAN+rVV10": [0.0, 0.0, 0.0], "optB88-vdW": [0.0, 0.0, 0.0], "RPBE": [0.0, 0.0, 0.0], "range": [0.0, 0.0, 0.0], "range_without_RPBE": [0.0, 0.0, 0.0]}}}, "in_rev-vdW-DF2": {"apart": {"HCHO*": "C to 3 Mo; H to 1 Mo; O to 2 Mo", "CH2*": "C to 3 Mo; H to 1 Mo", "O*": "O to 3 Mo"}, "along_the_path": {"before": {"eV_against_the_top_on_the_structures_mesh": -0.08, "parting_C1–O4_Å": 1.48, "bonded": "C to 3 Mo; O to 3 Mo"}, "top": {"eV_against_the_top_on_the_structures_mesh": 0.0, "parting_C1–O4_Å": 1.71, "bonded": "C to 3 Mo; O to 3 Mo"}, "after": {"eV_against_the_top_on_the_structures_mesh": -0.84, "parting_C1–O4_Å": 2.54, "bonded": "C to 3 Mo; H to 1 Mo; O to 3 Mo"}}, "at_the_top": {"bonds_to_the_slab_Å": {"C1–Mo(s)": [2.27, 2.35, 2.43], "O4–Mo(s)": [2.11, 2.13, 2.22]}, "own_bonds_Å": {"C1–H2": 1.12, "C1–H3": 1.11, "C1–O4": 1.71}, "bader_charge_e": -1.24, "bader_charges_e": {"C1": -0.33, "H2": 0.03, "H3": 0.07, "O4": -1.01}, "work_function_eV": {"clean": 4.45, "with_it": 4.31}, "d_band_centre_of_the_bonded_atoms_when_clean_eV": -0.19, "largest_move_of_a_slab_atom_Å": 0.16, "wavenumbers_cm-1": "480i 249 275 337 370 412 433 935 1033 1259 2700 2898", "structure_Å": "C1 0.00 0.00 0.68; H2 0.83 -0.58 1.17; H3 -0.45 0.64 1.47; O4 -1.17 -1.25 0.68; Mo(s) -1.01 -0.60 -1.44; Mo(s) 1.90 -0.09 -0.70; Mo(s) -0.05 1.81 -0.68; Mo(s) -3.17 -1.34 0.03; Mo(s) -0.92 -3.25 -0.01"}}, "notes": ["No barrier was sought between the gas and its adsorbed state."], "run_times": ["a search for a fragment's poses with the learned potential PET-MAD (70 atoms): 78 s on 16 vCPUs (AMD EPYC).", "a search for a step's saddles with the learned potential PET-MAD (70 atoms): 439 s on 16 vCPUs (AMD EPYC).", "rev-vdW-DF2 search for a saddle and its ends in our DFT code, with the learned potential PET-MAD choosing the steps (70 atoms): 320 s on 16 vCPUs (AMD EPYC).", "rev-vdW-DF2 relaxation of a slab in our DFT code (66 atoms): 29 s on 16 vCPUs (AMD EPYC).", "rev-vdW-DF2 single point on a slab in our DFT code, with a search for lower electronic states, 3 runs (66 to 70 atoms): 16 to 300 s each on 16 vCPUs (AMD EPYC).", "r²SCAN+rVV10 single point on a slab in our DFT code, with a search for lower electronic states, 2 runs (66 to 70 atoms): 117 to 145 s each on 16 vCPUs (AMD EPYC).", "optB88-vdW single point on a slab in our DFT code, with a search for lower electronic states, 2 runs (66 to 70 atoms): 36 to 50 s each on 16 vCPUs (AMD EPYC).", "RPBE single point on a slab in our DFT code, with a search for lower electronic states, 2 runs (66 to 70 atoms): 34 to 44 s each on 16 vCPUs (AMD EPYC).", "searches for saddles and their ends with a learned potential, and not DFT (70 atoms): 19 s on one shared H100.", "rev-vdW-DF2 force constants of an adsorbate by finite differences in our DFT code (70 atoms): 1,062 s on 16 vCPUs (Intel Xeon)."]}